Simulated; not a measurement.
{"film": "amorphous InGaZnO₄", "defect": "an oxygen vacancy", "method": "Plane-wave PAW DFT in VASP 6.6.1, with the potentials In_d, Ga_d_GW, Zn, O and H, at 450 eV, in a periodic amorphous cell of about 72 metal atoms, made self-consistent at the one k-point (¼, ¼, ¼). Each run begins with a rough one in PBEsol, which in a charged cell gives a BRMIX warning, as it starts from neutral atoms. Every run is a single point at a structure that r²SCAN relaxed in our DFT code, in a cell that a learned potential had quenched. A defect's structure is a minimum from a search about one site. It needn't be the lowest there, nor its charge the stable one. The cell has one defect for about 100 O, and a uniform background cancels any charge. Its O are matched to the perfect film's by the least movement, which also names any vacant site, and a distance from the defect is from the nearest of that site and its H. r²SCAN and LAK are meta-GGAs, and HSE06 is a screened hybrid. A quadrupole coupling, as NMR sees it, is C_Q = eQV_zz/h, where V_zz is the largest principal value in size of the electric field gradient at the nucleus, with the atoms at rest and no spin. η is that tensor's asymmetry, from 0 to 1, and near 1 the sign of C_Q means little. Q is 2.85783 for ²H, −25.58 for ¹⁷O, 772 for ¹¹⁵In, 107 for ⁷¹Ga and 122 for ⁶⁷Zn, in mb (Pyykkö, Mol. Phys. 116, 1328, 2018), the last good to 8%. The cores are frozen, so their polarisation is left out. The atoms described are any H, any hydroxyl's O, the nearest metal to any H on metal and, where electrons are trapped, the nearby metal or pair of metals whose spheres gain most s electrons in r²SCAN. Beside an H, those must also match the metals that hold the electrons in our DFT code. If that leaves no O or no metal, the most changed one is added, which is that within 4 Å whose 1s level the defect moves most, up or down. In, Ga and Zn count as bonded to O within 2.65, 2.35 and 2.5 Å, and to H within 2.45, 2.2 and 2.25, and H to O within 1.3.", "film's_making": "The film is modelled by 8 cubic, periodic and stoichiometric cells of 168 atoms, with no surface and no hydrogen of their own. A learned potential cooled each from a melt, at 10 K/ps from 1,900 to 700 K, at no pressure. r²SCAN relaxed the cells to zero pressure, though a cube keeps a shear stress of about 1 GPa, and aged them: it put a vacancy (neutral, and +2) or a proton at each O, or a hydride beside each metal atom, relaxed, undid that and relaxed again, and kept any form that was over 0.04 eV lower with no O–O or metal–metal bond. A wider search can still find lower ones. A sputtered or ALD film isn't made so, and its structure may differ.", "known_errors": "Against PySCF's r²SCAN with all electrons in 11 small molecules, the gradients at In, Ga and Zn were on average 10 to 12% too small with the usual potentials, and 2 to 4% with semicore ones, which free the next s and p shells. With either they were about 4% too small at O, and 3% too large at H. In four cells of amorphous InGaZnO₄, semicore potentials raised In's by 10%, Ga's by 9% and Zn's by 4%. No value here is corrected for that. In five defects' cells with the usual potentials, a cutoff of 600 eV or four k-points moved an element's in r²SCAN by under 1% on average. No larger cell was tried, and no second code has repeated a film.", "lab_check": "Against seven measured couplings of Zn, Ga and O in crystalline oxides and hydroxides, r²SCAN's median miss was 20%, which misses our bar of 15%, LAK's 20% and HSE06's 18%. r²SCAN's were 20 to 26% too small at three Ga, 43% at the one Zn, and up to 17% too large at three O. With semicore potentials, which we tried afterwards, its median miss was 18%. We found none at In or H, or in a film.", "series": "Quadrupole couplings: oxygen vacancies in amorphous InGaZnO₄", "cell": {"name": "cell 8, site 126", "atoms_with_no_defect": "In24 Ga24 Zn24 O96", "side_Å": 12.92, "film's_density_g/cm³": 5.84}, "charge": "0", "metals_about_the_vacant_site_in_the_perfect_film": "Ga2Zn", "atoms_within_4_Å_of_the_defect_or_described_below,_by_their_numbers_in_this_cell,_xyz_in_Å": "the vacant site: 0.00 0.00 0.00; Ga 43: 0.16 -1.10 -0.82; Ga 37: 0.71 1.27 -0.12; O 165: -0.75 2.14 -0.92; O 88: 0.07 -0.61 -2.67; O 87: 1.77 -2.03 -0.71; Zn 61: -1.32 0.90 -2.36; O 127: -1.15 -2.46 -0.88; O 144: 2.18 1.15 -1.43; In 13: 1.36 -1.05 2.38; O 99: -0.41 0.11 2.93; O 100: 1.26 2.33 1.32; O 97: -0.07 -2.41 1.86; O 128: 2.80 0.04 1.30; O 136: -2.90 -0.28 1.19; In 3: -3.02 -1.58 -0.49; In 18: 3.34 -0.72 -0.67; O 113: -3.00 -0.03 -1.89; In 1: -1.87 -1.43 2.71; Zn 56: 1.77 0.33 -3.21; Ga 26: -0.99 -3.67 0.87", "about_this_form": ["The film doesn't go back once this defect is undone, so its changes include a lasting rearrangement."], "nuclei": [{"nucleus": "¹⁷O of atom 88", "is": "the most changed O within 4 Å", "neighbours_(and_how_many_O_each_metal_has)": "Ga at 1.91 Å (3 O), Zn at 2.02 Å (4 O), Zn at 2.07 Å (4 O), Zn at 2.08 Å (4 O)", "from_the_defect_Å": 2.74, "in_the_perfect_film": "Ga at 1.79 Å (4 O), Zn at 1.93 Å (4 O), Zn at 1.94 Å (4 O)", "moved_from_there_Å": 0.44, "in_the_perfect_film_in_r²SCAN": {"C_Q_MHz": -3.0, "η": 0.93}, "C_Q_MHz": {"r²SCAN": -3.11, "LAK": -3.0, "HSE06": -3.17}, "η": {"r²SCAN": 0.73, "LAK": 0.7, "HSE06": 0.75}}, {"nucleus": "⁷¹Ga of atom 43", "is": "a metal with a share of the trapped electrons", "neighbours": "O at 1.86, 1.89 and 1.91 Å; nearest metal Ga at 2.53 Å", "from_the_defect_Å": 1.38, "in_the_perfect_film": "O at 1.79, 1.84, 1.85 and 1.86 Å; nearest metal Zn at 3.14 Å", "moved_from_there_Å": 0.47, "s_electrons_gained_in_r²SCAN": 0.09, "in_the_perfect_film_in_r²SCAN": {"C_Q_MHz": -12.1, "η": 0.38}, "C_Q_MHz": {"r²SCAN": -16.0, "LAK": -17.8, "HSE06": -17.2}, "η": {"r²SCAN": 0.48, "LAK": 0.44, "HSE06": 0.46}}, {"nucleus": "⁷¹Ga of atom 37", "is": "a metal with a share of the trapped electrons", "neighbours": "O at 1.87, 1.88 and 1.98 Å; nearest metal Ga at 2.53 Å", "from_the_defect_Å": 1.46, "in_the_perfect_film": "O at 1.84, 1.87, 1.88 and 1.92 Å; nearest metal Zn at 2.82 Å", "moved_from_there_Å": 0.46, "s_electrons_gained_in_r²SCAN": 0.07, "in_the_perfect_film_in_r²SCAN": {"C_Q_MHz": 20.4, "η": 0.84}, "C_Q_MHz": {"r²SCAN": 15.3, "LAK": 15.7, "HSE06": 16.1}, "η": {"r²SCAN": 0.75, "LAK": 0.85, "HSE06": 0.75}}], "other_atoms_within_4_Å": {"columns": "the atom (and its neighbours), its distance from the defect in Å, C_Q in MHz in the perfect film in r²SCAN, the same here in r²SCAN, LAK and HSE06, and η here in r²SCAN", "rows": ["O 165 (InGaZn) 2.44 3.99 5.77 5.35 5.98 0.22", "O 87 (In2Ga) 2.79 4.55 4.93 4.52 5.18 0.32", "Zn 61 (4 O) 2.85 -23.1 16.1 16.2 16.2 0.73", "O 127 (InGa2Zn) 2.85 2.71 2.96 2.79 3.06 0.94", "O 144 (InGaZn2) 2.85 -3.32 -2.54 -2.37 -2.54 0.40", "In 13 (5 O) 2.94 -294 -223 -221 -236 0.48", "O 99 (In2Ga) 2.96 5.67 5.39 5.02 5.64 0.37", "O 100 (In2Ga) 2.97 5.41 5.78 5.36 6.07 0.36", "O 97 (In2Ga) 3.04 -5.01 -5.06 -4.76 -5.29 0.66", "O 128 (In3) 3.08 5.08 5.63 5.33 5.91 0.12", "O 136 (In2Ga, was In2GaZn) 3.15 -3.13 5.25 4.85 5.48 0.70", "In 3 (5 O) 3.45 -223 -131 -129 -140 0.55", "In 18 (6 O) 3.48 -291 -333 -332 -350 0.30", "O 113 (InGaZn) 3.54 5.36 6.02 5.53 6.28 0.05", "In 1 (6 O) 3.59 -148 174 171 182 0.93", "Zn 56 (4 O) 3.68 18.6 24.7 25.0 25.0 0.73", "Ga 26 (5 O) 3.90 -11.5 -15.9 -16.0 -16.6 0.40"]}, "run_times": ["r²SCAN ground state, with core levels and field gradients, in VASP, 2 runs (167 to 168 atoms): 492 to 756 s each on 16 vCPUs (AMD EPYC).", "LAK ground state, with core levels and field gradients, in VASP (167 atoms): 633 s on 16 vCPUs (AMD EPYC).", "HSE06 ground state, with core levels and field gradients, in VASP (167 atoms): 4,144 s on 16 vCPUs (AMD EPYC)."]}